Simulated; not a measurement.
{"formula": "KSnVCl6", "space_group": "P312", "property": "orbital make-up of the electronic states", "method": {"name": "r²SCAN+U+rVV10 (U = 1 eV on V), with Löwdin's projections of the states", "program": "our DFT code", "known_error": "In our tests on eleven compounds of Cr to Ni, VASP's U, which acts on other orbitals than our DFT code's, gave the d states 1 to 9 points more of the valence edge, in one made the lowest empty state another band's, and moved the d states' centre up by up to 0.4 eV and the anion's p down by up to 0.6 in the five where those were compared, while another choice of orbitals often changes a share by 10 to 60% of itself."}, "notes": ["Our DFT code projects the states on free atoms' orbitals, made orthogonal by Löwdin's method, and our own script averages over energy, so counts and shares are approximate.", "A shell's centre is the mean energy of the middle 80% of its filled states, over all its element's atoms, and its marks are the means around their 10% and 90% points. Its count includes its share of the bonds, so a formally empty shell has one too.", "Energies are from the valence-band top, and states are counted down to −17 eV. A shell may have gaps between its marks, so its centre is a mean and needn't be a level. Weight in a distant band can pull a mark far out, and the centre too.", "The U lowers the filled states of the shell that it acts on and raises the empty ones, so these figures depend on its size.", "The shares of the highest filled and the lowest empty state are means over any states that are degenerate with them. Those within 0.3 eV can differ, since a flatter band nearby can outweigh that state.", "The rest of the states lies in shells that aren't named, such as most elements' outer s, or in no orbital, as between the atoms. Most metals' empty p shells aren't projected on, so their neighbours' counts and shares take in part of that weight.", "These states are calculated without spin–orbit coupling, which would split Sn 5p.", "The remaining notes are on the crystal's structure and ground state.", "In our tests on five chlorides and bromides, the gap in r²SCAN with a U was up to 1.5 eV too narrow.", "r²SCAN+U+rVV10 can choose the wrong magnetic order, or give one to a crystal that really has none."], "caution": "The crystal's structure or ground state is in some doubt; see the notes after the results.", "values": {"filled_shells": {"K 3p": {"electrons_per_atom": 6.0, "centre_eV": -12.86, "lower_mark_eV": -12.9, "upper_mark_eV": -12.8}, "Sn 5s": {"electrons_per_atom": 1.9, "centre_eV": -4.87, "lower_mark_eV": -7.8, "upper_mark_eV": -0.4}, "Sn 5p": {"electrons_per_atom": 1.3, "centre_eV": null, "lower_mark_eV": null, "upper_mark_eV": -2.7}, "V 3d": {"electrons_per_atom": 3.4, "centre_eV": -2.53, "lower_mark_eV": -5.4, "upper_mark_eV": -0.7}, "Cl 3p": {"electrons_per_atom": 5.5, "centre_eV": -3.16, "lower_mark_eV": -4.6, "upper_mark_eV": -1.9}}, "shares_within_0.3_eV_of_the_valence_band_top_percent": {"Cl 3p": 51, "V 3d": 24, "Sn 5s": 23, "the rest": 2}, "shares_within_0.3_eV_of_the_conduction_band_bottom_percent": {"V 3d": 79, "Cl 3p": 16, "Sn 5s": 2, "Sn 5p": 1, "the rest": 2}, "shares_of_the_highest_filled_state_percent": {"Cl 3p": 54, "Sn 5s": 24, "V 3d": 21, "the rest": 1}, "shares_of_the_lowest_empty_state_percent": {"V 3d": 87, "Cl 3p": 10, "Sn 5p": 1, "the rest": 2}, "other_spins_edge_below_the_valence_band_top_eV": 0.51, "other_spins_edge_above_the_conduction_band_bottom_eV": 1.49, "top_and_bottom_have_opposite_spins": false}, "structure": {"cell": {"a": 6.876, "c": 6.323}, "sites": [["K", "1a", 0, 0, 0], ["Sn", "1d", "1/3", "2/3", 0.5], ["V", "1f", "2/3", "1/3", 0.5], ["Cl", "6l", 0.3874, 0.0443, 0.7209]], "relaxed_in": "r²SCAN+U+rVV10 (U = 1 eV on V)", "starting_structure": "a calculated one from the Alexandria database"}, "ground_state": {"method": "r²SCAN+U+rVV10", "program": "our DFT code", "energy_above_hull_meV_per_atom": 69, "magnetic_order": "ferromagnetic", "kind_of_order_is_decided_in_this_method": false}, "notes_on_the_results": {"notes": ["Part of Sn 5p lies far down, among the s bands, which pull its lower mark down to −15.4 eV, and can pull its centre too, which comes out at −5.70 eV, so neither is given as a value.", "The highest energy at which K 3p holds most of the states is −12.83 eV, and the next band begins 5.90 eV above that.", "The remaining notes are on the crystal's structure and ground state.", "The magnetic order is undecided, since the lowest states are too close to rank with confidence.", "The gap depends on the order: in r²SCAN+U+rVV10 and on the same k-points, another state, with opposed spins and no net moment, has a gap that is 0.07 eV wider.", "The electrons with a U may settle in several states, and this is the lowest that a search found in this cell."]}, "run_times": {"this_property": ["Our DFT code, r²SCAN+U+rVV10 single point with density of states (9 atoms, 5×5×5 k-mesh, 900-point k-mesh for the density of states, spin-polarised): 30 s on 16 vCPUs (AMD EPYC)."]}}